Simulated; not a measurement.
{"property": "adsorption energy", "adsorbate": "MoCl5", "adsorbate_name": "molybdenum pentachloride", "adsorbate_formula": "Cl5Mo", "surface": "bare Cu(111)", "series": ["Adsorption of compounds of Mo on bare Cu(111), changing the ligands", "Adsorption of the compounds MCl5 on bare Cu(111), changing the central atom M", "Adsorption of MoCl5 on the close-packed faces of bare metals, changing the metal", "Adsorption of MoCl5 on the metals, nitrides and oxides that meet in selective deposition, changing the surface"], "definition": "The energy of the slab with one adsorbate, less those of the relaxed clean slab and the free adsorbate, so that a negative one means binding. It has no zero-point, thermal or spin–orbit term.", "method": "Plane-wave PAW DFT in our DFT code, with a dipole correction and Gaussian smearing of 0.2 eV, extrapolated to none. r²SCAN+rVV10 relaxed the slabs at a cutoff of 570 eV with a shifted 2×2 mesh, and their energies are single points with a shifted 4×4 mesh. rev-vdW-DF2 and vdW-DF2 each relaxed the lowest structure and its references again, with no search of its own (so a looser form may be lower in it) and with the slab scaled to its own lattice, at 510 eV (570 for vdW-DF2). VASP 6.6.1 repeated the main single points at 600 eV, from two starts of the spins and with a free moment. Its slabs had real-space projectors, and each of their starts began with a rough run in RPBE. The free adsorbate is in a box, at Γ with 0.01 eV of smearing. Our DFT code's cutoffs are the middle of a smooth edge, and its single points have its search for lower electronic states. Its runs with the adsorbate are spin-polarised, with a free moment.", "slab": "The slab was cut from the bulk crystal, with 4 atomic layers. The lowest 2 are held at the bulk's places. Its cell has 64 Cu, and one adsorbate on one side, which is 1.14 per nm².", "search": "The learned potential PET-MAD with D3 and another learned potential proposed poses from 208 starts and 48 further moves. DFT took a few steps in 10 trials, and went on to relax 4. The search was for the whole molecule, and didn't look for its reactions, whose products may lie much lower. Starts were put in contact, so a barrier may lie between the gas and a structure here.", "known_errors": "Against 16 measured energies of NH₃ and small organic molecules on Cu, Ag, Au and Pt, r²SCAN+rVV10 failed our check. It missed them by 0.22 eV on average (31% of their mean), always binding too strongly, and changes between like cases by 0.22 eV (42%). The other methods' errors in the energies were 11% in rev-vdW-DF2, 34% in vdW-DF2 and 55% in RPBE (4 cases). None of those adsorbates had Cl or Mo. Against the RPA on its own structures, on Cu, Ru, Mo and TiN, r²SCAN+rVV10 bound molecules more strongly by 0.42 eV on average (44%, in 38 cases), and atoms and radicals by 0.45 eV (12%, in 17). rev-vdW-DF2 did so by 21% and 13%. In 70 random cases, two searches that were at least as thorough as this one differed by over 0.05 eV in five (by up to 1.2 eV, or about 50%), and in a sixth only one of them found a minimum with the molecule whole. So a lower structure is missed in a few per cent or more. In 25 cases, 1.3 to 2 times the area moved the energy by 0.02 eV on average (1%), and 0.19 at most. On ten metallic faces two more held layers moved CO's and O's energies by 0.06 eV on average (2%), and by 0.13 at most.", "adsorption_energy_eV": {"r²SCAN+rVV10": -3.84, "rev-vdW-DF2": -2.76, "vdW-DF2": -1.83, "r²SCAN+rVV10 in VASP": -3.84}, "agreement": "The 3 functionals agree on the sign. They span 2.01 eV, or 52% of r²SCAN+rVV10's value.", "log10_of_the_desorption_rate_per_s": {"about": "Only an estimate, which takes the binding energy for the barrier. Its prefactor of 1e16 per second is assumed, and could be off by two or three powers of ten. Each 0.1 eV of error in the energy is about another, and r²SCAN+rVV10 mostly binds too strongly, so the true rate is probably higher, and may lie outside the range. A reaction may come first.", "150 °C": {"r²SCAN+rVV10": -30, "range_over_the_functionals": [-30, -6]}, "300 °C": {"r²SCAN+rVV10": -18, "range_over_the_functionals": [-18, 0]}}, "in_r²SCAN+rVV10": {"geometry": {"about": "A bond here is a distance within 0.4 Å of the sum of two covalent radii, or 0.3 Å with H.", "binding": "Its Mo is bonded to 3 Cu of the surface; 2 of its Cl are each bonded to 1 Cu of the surface; 2 of its Cl are each bonded to 2 Cu of the surface.", "bonds_to_the_surface": {"adsorbate Mo (which had bonds to 5 Cl) to surface Cu": {"ang": [2.61, 2.97, 2.97], "bond_index_ICOBI": [0.24, 0.1, 0.1]}, "adsorbate Cl (which had bonds to 1 Mo) to surface Cu": {"ang": [2.33, 2.33, 2.42, 2.42, 2.45, 2.45], "bond_index_ICOBI": [0.17, 0.17, 0.14, 0.14, 0.14, 0.14]}}, "height_of_its_lowest_Cl_over_the_outermost_Cu_ang": 2.12, "its_most_changed_bonds_free_and_adsorbed_ang": {"Mo–Cl": [[2.222, 2.531], [2.307, 2.531], [2.235, 2.433], [2.306, 2.433]]}, "largest_move_in_the_slab_but_for_H_ang": {"Cu": 0.15}, "shortest_distance_to_its_periodic_images_ang": 5.44}, "parts_of_the_energy_eV": {"straining_the_slab": 0.14, "straining_the_adsorbate": 1.85, "between_its_periodic_images_without_the_slab": -0.02, "joining_the_two_in_those_shapes": -5.81}, "rVV10's_term_within_the_whole_eV": -0.8, "bader_charges_e": {"net_on_the_adsorbate's_atoms": -1.17, "at_its_closest_bonds_before_and_after": {"adsorbate Cl (which had bonds to 1 Mo)": [-0.46, -0.55], "adsorbate Mo (which had bonds to 5 Cl)": [2.08, 1.53], "surface Cu": [-0.03, -0.1]}}, "dipole_of_the_free_adsorbate_debye": 0.6, "work_function_clean_and_covered_eV": [4.93, 5.95], "d_band_centre_of_the_clean_site_from_the_fermi_level_eV": {"Cu": -2.6}, "moments_muB": {"free_adsorbate": 1.0, "clean_slab": 0.0, "slab_with_the_adsorbate": 2.82, "of_which_on_the_adsorbate_by_hirshfeld": 2.7}, "vibrations": {"about": "Harmonic and unscaled. The slab is fixed but for atoms bonded to the adsorbate (unless 6.5 or more times as heavy as their partner), so some modes are partly the slab's. The zero-point change is with all of it fixed. The adsorbed list has only modes with over 12% of their kinetic energy on the adsorbate, so it may lack the Cu–Mo stretching against the surface, in which mostly the slab's lighter atom moves. Modes against the surface are rough, and those under 100 cm⁻¹ aren't listed.", "free_per_cm": [442, 415, 394, 383, 321, 184, 177, 175, 147, 123], "adsorbed_per_cm": [373, 276, 270, 236, 230, 230, 215, 209, 208, 206, 197, 191, 178, 172, 140, 140, 134, 133, 133, 125, 120, 118, 117, 110, 110], "change_of_zero_point_energy_on_adsorption_eV": 0.0}, "other_relaxed_structures": [{"binding": "Its Mo is bonded to 3 Cu of the surface; 1 of its Cl is bonded to 1 Cu of the surface; 1 of its Cl is bonded to 3 Cu of the surface; 2 of its Cl are each bonded to 2 Cu of the surface.", "closest_bonds": ["adsorbate Mo (which had bonds to 5 Cl) to surface Cu, 2.72 Å", "adsorbate Mo (which had bonds to 5 Cl) to surface Cu, 2.75 Å"], "energy_from_the_same_zero_eV": -3.78}], "structure": {"about": "In Å, from the slab's nearest atom, with z along the outward normal.", "cell_ang": [[10.07, 0.0, 0.0], [-5.035, 8.721, 0.0], [0.0, 0.0, 27.0]], "adsorbate": ["Mo -1.86 -0.40 2.28", "Cl -2.18 -0.23 4.55", "Cl 0.48 0.23 2.26", "Cl -4.30 -1.05 2.05", "Cl -2.52 2.03 2.05", "Cl -1.25 -2.76 2.26"], "nearest_atoms_of_the_slab": ["Cu 0.00 0.00 0.00", "Cu -1.28 -2.21 0.00", "Cu -1.28 2.20 -0.02", "Cu -3.82 -2.20 -0.02", "Cu -5.08 0.00 -0.02", "Cu -3.81 2.18 -0.02", "Cu -2.52 -0.02 -0.22", "Cu -0.02 -4.37 -0.09", "Cu 2.50 -0.01 -0.09", "Cu -2.55 -4.39 -0.08", "Cu 1.25 2.19 -0.08", "Cu -6.34 -2.20 -0.11", "Cu -2.54 4.38 -0.11", "Cu 1.26 -2.20 -0.10"]}}, "as_the_other_functionals_relaxed_it": {"rev-vdW-DF2": {"lattice_longer_by_percent": 1.3, "bond_from_its_Mo_to_Cu_ang": 2.6}, "vdW-DF2": {"lattice_longer_by_percent": 5.4, "binding": "Its Mo is bonded to 1 Cu of the surface; 2 of its Cl are each bonded to 1 Cu of the surface; 2 of its Cl are each bonded to 2 Cu of the surface.", "bond_from_its_Mo_to_Cu_ang": 2.81}}, "orbital_levels_from_the_vacuum_eV": {"about": "An empty level within 1.2 eV of the vacuum is left out.", "r²SCAN+rVV10": {"free_adsorbate": {"highest_filled": -6.44, "lowest_empty": -5.95}}}, "runs_below": "They are those on the slab with its adsorbate, and any that ran out of memory. The references' had like inputs, and are left out with their warnings. The first steps were stopped after six on purpose, which our DFT code can call a failure.", "run_times": ["relaxations with a learned potential, and not DFT (70 atoms): 18 s on one shared H100.", "search for poses with the learned potential PET-MAD-S 1.6.0 and D3 (70 atoms): 1,226 s on 16 vCPUs (AMD EPYC).", "r²SCAN+rVV10 first steps from several poses in our DFT code, 3 runs (70 atoms): 702 to 1,297 s each on 8 vCPUs (AMD EPYC).", "r²SCAN+rVV10 relaxation in our DFT code, 2 runs (70 atoms): 219 to 282 s each on 8 vCPUs (AMD EPYC, Intel Xeon).", "run in our DFT code that needed more memory: 2,694 s on 8 vCPUs (AMD EPYC).", "r²SCAN+rVV10 forces at displaced structures, for vibrations, in our DFT code (70 atoms): 5,391 s on 16 vCPUs (AMD EPYC).", "r²SCAN+rVV10 single point in our DFT code, 3 runs (70 atoms): 245 to 574 s each on 32 vCPUs (AMD EPYC).", "rev-vdW-DF2 relaxation in our DFT code (70 atoms): 181 s on 8 vCPUs (AMD EPYC).", "rev-vdW-DF2 single point in our DFT code (70 atoms): 132 s on 32 vCPUs (AMD EPYC).", "vdW-DF2 relaxation in our DFT code (70 atoms): 518 s on 8 vCPUs (AMD EPYC).", "vdW-DF2 single point in our DFT code (70 atoms): 203 s on 32 vCPUs (AMD EPYC)."]}